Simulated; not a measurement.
{"formula": "CdTe", "space_group": "F-43m", "property": "relaxed structure and ground state", "method": {"name": "PBE", "program": "VASP 6.6.1", "in_general": "The crystal is relaxed with density functional theory in VASP, a plane-wave PAW code, using PBE, a GGA functional, with spin. DFT starts from a learned potential's guess (PET-MAD or PET-OMat) where that lies near the starting structure, and from the starting structure too where the guess goes far. A few collinear magnetic orders are tried wherever a moment survives, and the relaxation keeps the starting symmetry unless such an order lowers it. All this is at 0 K, for perfectly ordered crystals, without zero-point energy, spin–orbit coupling, a Hubbard U or long-range dispersion forces. VASP gives the energies, forces and stresses, and our own optimiser moves the atoms and the cell, with the stress corrected for the finite cutoff.", "caveats": ["Spin–orbit coupling, which is left out, may narrow or close this gap. In our tests on 257 tellurides, pooled over methods from PBE and r²SCAN to hybrids and G₀W₀, it took 0.2 eV off the gap in the median, and up to 0.6."]}, "values": {"volume_Å3_per_atom": 36.21, "density_g_per_cm3": 5.5, "formation_energy_eV_per_atom": -0.464, "band_gap_eV": 0.58, "least_direct_gap_eV": 0.58, "magnetic_order": "none"}, "structure": {"cell": {"a": 6.617}, "sites": [["Cd", "4a", 0, 0, 0], ["Te", "4c", 0.25, 0.25, 0.25]], "relaxed_in": "PBE", "starting_structure": "a measured one from the Crystallography Open Database", "before_relaxation": {"space_group": "F-43m", "cell": {"a": 6.48}, "sites": [["Cd", "4a", 0, 0, 0], ["Te", "4c", 0.25, 0.25, 0.25]]}}, "measured": ["Measured at an unlisted temperature: a = 6.480 Å (Wyckoff, Crystal Structures, volume 1, 1963; COD 9008840). The relaxed volume is 6.5% larger."], "notes_on_the_results": {"notes": ["Relaxed CdTe: space group F-43m, 2 atoms in the primitive cell, 36.21 Å³ per atom, 5.50 g/cm³", "Neighbours: Cd has 4 Te at 2.87 Å [CdTe₄ tetrahedron]. Te has 4 Cd at 2.87 Å.", "Formation energy: −0.464 eV per atom, from hcp Cd (space group P6_3/mmc) and trigonal Te (space group P3_121).", "Magnetism: no moments survive from a start with parallel spins.", "Band gap (PBE): 0.58 eV, direct, at Γ. Spin–orbit coupling, which is left out, may narrow or close this gap. In our tests on 257 tellurides, pooled over methods from PBE and r²SCAN to hybrids and G₀W₀, it took 0.2 eV off the gap in the median, and up to 0.6."]}, "run_times": {"this_calculation": ["VASP, PBE single point, 2 runs (2 atoms): 6 s (4×4×4 k-mesh, spin-polarised, light settings) and 14 s (864 k-points) on 16 vCPUs (AMD EPYC).", "The learned potential PET-OMat, finite-difference Hessian to precondition DFT's relaxation, 2 runs (2 atoms): 8 s each on 4 vCPUs.", "VASP, PBE relaxation, 2 runs (2 atoms, 3 steps): 24 s (5×5×5 k-mesh) and 31 s (7×7×7 k-mesh) on 16 vCPUs.", "VASP, PBE single point with band energies (2 atoms, 7×7×7 k-mesh, bands at 74 k-points): 13 s on 16 vCPUs (Intel Xeon).", "Together these used 25 vCPU-minutes."]}}